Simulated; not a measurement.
{"step": "ScHBr2* → ScBr2* + H*", "face": "Al₃Sc(111)", "about": "Part of a network of reactions for the thermal atomic layer deposition of Al3Sc on itself. The slab was cut from the crystal at rev-vdW-DF2's lattice (a = 4.094 Å), and is 7.3 Å thick, with its lowest 50% of atoms held and Al and Sc outermost. In rev-vdW-DF2 it had the lowest surface energy of 9 endings of 5 low-index faces that aren't polar, each in its smallest cell, at chemical potentials midway between those of the film's equilibria with its two neighbouring solids. In rev-vdW-DF2's tests of this slab with Cl, CO and an adatom, a finer k-mesh than the energies' moved an energy of adsorption by up to 0.03 eV (2.3%), a wider cell (where the site was the same) by 0.04 eV (2.8%), and more held layers by 0.11 eV (7.6%), where the percentages are of those energies' mean size.", "method": "Plane-wave PAW DFT in our DFT code. rev-vdW-DF2 made the structures and vibrations, from starts that learned potentials proposed, and r²SCAN+rVV10, optB88-vdW and RPBE are single points on those structures. optB88-vdW is close kin to rev-vdW-DF2, so their agreement shows little, and RPBE has no dispersion, so it binds large fragments too weakly. A star marks what is adsorbed. Each fragment is alone in its cell on a clean face, where a film that grows is crowded and rough. Energies are electronic, with no zero-point energy unless they say so. The slab is Al48Sc16, with its lowest 32 atoms held, in a cell of 1.16 nm² by 22.5 Å, with a dipole correction. Its k-mesh is 2×2 shifted for structures and 3×3 shifted for energies, which are extrapolated from a Gaussian smearing of 0.2 eV. Each energy had a search for lower electronic states. rev-vdW-DF2's also tested for a magnet, and the other methods have spin only where it found one. Wavenumbers are with the slab held still, so by the reduced mass the stretch of a bond to one of its atoms is too low, by up to about half where that atom is much the lighter. Reactants and products are each at their lowest found, and apart, from runs that aren't among those timed here. Atoms count as bonded within 1.22 times the sum of their covalent radii plus 0.1 Å, and hollows of different stacking aren't told apart.", "search": "The learned potential PET-MAD began 18 scans and 40 guesses with the bonds half made, and refined the lowest, which it also tried at 24 other places. Another learned potential climbed from 32 copies of the lowest tops. DFT tried 4 of the lowest paths, and a lower one may exist. Moves between sites and conformers are taken to be faster than the step. One calculator jumped between all these structures, which is the likely cause of any warning on its trajectory's energy.", "known_errors": ["Against 15 barriers of small molecules on Ru, Rh, Ir and NiAl, derived from measurements (three are those of functionals that match molecular beams, one of them RPBE), the mean absolute error was 0.41 eV (46% of the mean size) in rev-vdW-DF2, 0.50 (55%) in r²SCAN+rVV10, 0.35 (39%) in optB88-vdW and 0.16 (18%) in RPBE. On average rev-vdW-DF2 put the 7 from the gas 0.56 eV (77%) too low, the 5 splittings on the surface 0.29 eV (31%) too low and the 3 recombinations 0.28 eV (22%) too high. In rev-vdW-DF2, 29 differences between them of over 0.2 eV (0.87 on average) were 58% off, and 86% had the right sign. So rev-vdW-DF2 missed our pass mark (0.2 eV and 25%, with differences under 50% off and 85% right in sign). RPBE met it. Trends between faces are barely tested. No measured case had a halogen, a precursor or a large ligand, or was on Mo or a silicide.", "In all 26 whole reactions that were checked against tabulated enthalpies (of metal halides, carbonyls and RuO₄), all four methods put the way from the gaseous precursor to the film too far uphill, by a mean 1.6 to 1.9 eV a molecule (47% to 57% of the mean size). Their spread doesn't show this error, and how it's shared among the steps is unknown.", "A random 162 steps were searched again on PET-MAD alone, about three times as hard and from another seed. In rev-vdW-DF2 its top was over 0.1 eV lower (about 14% of a typical barrier) in 24, and that much higher in 11. Only 10 of the lower ones were converged saddles that lead to the products, and those were at most 0.5 eV lower.", "As a test of the program alone, VASP made r²SCAN+rVV10 single points on the same structures for 1099 steps of smaller fragments without spin. Its barriers differed from our DFT code's by a mean 0.004 eV (0.6% of their mean size), and by at most 0.03."], "outcome": "The top is a saddle that was converged on DFT's forces, with a negative curvature along its mode. DFT relaxations from its two sides gave the structures before and after it. Those could stop at 0.05 eV/Å, so either may be a shelf and no true minimum.", "top_above_the_reactants_eV": {"rev-vdW-DF2": 0.19, "r²SCAN+rVV10": 0.2, "optB88-vdW": 0.21, "RPBE": 0.14, "range": "0.07 eV, 38% of their mean size (0.02 eV without RPBE)"}, "reaction_energy_eV": {"rev-vdW-DF2": -0.09, "r²SCAN+rVV10": -0.13, "optB88-vdW": -0.07, "RPBE": -0.14, "range": "0.07 eV, 65% of their mean size (0.06 eV without RPBE)", "signs": "agree"}, "rates": {"about": "By transition-state theory, at kT/h over the highest in free energy of the top and the two sides, with no tunnelling, diffusion or count of equivalent paths. Where two fragments meet, a constant is per site, and is to be multiplied by both coverages. The adsorbate's atoms vibrate harmonically on a rigid slab, with imaginary modes and those under 50 cm⁻¹ raised to that, which understates the entropy of what is loosely bound.", "°C": [200, 300, 400], "forward": {"rev-vdW-DF2_zero_point_change_to_the_top_eV": -0.03, "rev-vdW-DF2_prefactor_over_the_top_at_300_°C_per_s": "1.1e+13", "log10_rate_constant_per_s": {"rev-vdW-DF2": [11.2, 11.6, 11.8], "r²SCAN+rVV10": [11.1, 11.5, 11.8], "optB88-vdW": [11.1, 11.4, 11.7], "RPBE": [11.8, 12.0, 12.2], "range": [0.7, 0.6, 0.5], "range_without_RPBE": [0.1, 0.2, 0.1]}}, "backward": {"rev-vdW-DF2_zero_point_change_to_the_top_eV": -0.04, "rev-vdW-DF2_prefactor_over_the_top_at_300_°C_per_s": "1.1e+13", "log10_rate_constant_per_s": {"rev-vdW-DF2": [10.5, 10.9, 11.3], "r²SCAN+rVV10": [9.8, 10.4, 10.9], "optB88-vdW": [10.4, 10.9, 11.2], "RPBE": [10.3, 10.9, 11.2], "range": [0.7, 0.5, 0.4], "range_without_RPBE": [0.7, 0.5, 0.4]}}}, "in_rev-vdW-DF2": {"apart": {"ScHBr2*": "Sc to 3 Al and 2 Sc; Br to 1 Sc (×2); H to 1 Al and 1 Sc", "ScBr2*": "Sc to 3 Al and 2 Sc; Br to 1 Sc (×2)", "H*": "H to 2 Al and 1 Sc"}, "along_the_path": {"before": {"eV_against_the_top_on_the_structures_mesh": -0.06, "parting_Sc1–H4_Å": 2.16, "bonded": "Sc to 3 Al; Br to 1 Sc (×2); H to 1 Al and 1 Sc"}, "top": {"eV_against_the_top_on_the_structures_mesh": 0.0, "parting_Sc1–H4_Å": 2.76, "bonded": "Sc to 3 Al; Br to 1 Sc (×2); H to 1 Al and 1 Sc"}, "after": {"eV_against_the_top_on_the_structures_mesh": -0.16, "parting_Sc1–H4_Å": 3.7, "bonded": "Sc to 3 Al and 2 Sc; Br to 1 Sc (×2); H to 1 Al and 1 Sc"}}, "at_the_top": {"bonds_to_the_slab_Å": {"Sc1–Al(s)": [2.73, 2.88, 2.88], "Br2–Sc(s)": [2.83], "Br3–Sc(s)": [2.84], "H4–Al(s)": [1.81], "H4–Sc(s)": [2.09]}, "own_bonds_Å": {"Sc1–Br2": 2.59, "Sc1–Br3": 2.59}, "bader_charge_e": -0.75, "bader_charges_e": {"Sc1": 1.41, "Br2": -0.69, "Br3": -0.69, "H4": -0.78}, "work_function_eV": {"clean": 4.43, "with_it": 4.38}, "d_band_centre_of_the_bonded_atoms_when_clean_eV": 1.95, "largest_move_of_a_slab_atom_Å": 0.28, "wavenumbers_cm-1": "415i 33 37 55 82 87 95 180 243 253 925 1040", "structure_Å": "Sc1 0.00 0.00 2.01; Br2 0.23 -2.47 2.77; Br3 -2.03 1.39 2.81; H4 2.59 0.08 1.07; Al(s) 0.20 1.86 -0.18; Al(s) 1.64 -0.73 -0.24; Al(s) -1.28 -0.73 -0.29; Sc(s) 0.19 -3.16 0.03; Sc(s) -2.65 1.75 0.07; Sc(s) 3.07 1.74 -0.11"}}, "run_times": ["a search for a fragment's poses with the learned potential PET-MAD (68 atoms): 351 s on 16 vCPUs (AMD EPYC).", "a search for a step's saddles with the learned potential PET-MAD (68 atoms): 342 s on 16 vCPUs (AMD EPYC).", "rev-vdW-DF2 search for a saddle and its ends in our DFT code, with the learned potential PET-MAD choosing the steps, 2 runs (68 atoms): 153 to 314 s each on 16 vCPUs (AMD EPYC).", "rev-vdW-DF2 relaxation of a slab in our DFT code (64 atoms): 17 s on 16 vCPUs (AMD EPYC).", "rev-vdW-DF2 single point on a slab in our DFT code, with a search for lower electronic states, 3 runs (64 to 68 atoms): 12 to 147 s each on 16 vCPUs (AMD EPYC).", "r²SCAN+rVV10 single point on a slab in our DFT code, with a search for lower electronic states, 2 runs (64 to 68 atoms): 66 to 69 s each on 16 vCPUs (AMD EPYC).", "optB88-vdW single point on a slab in our DFT code, with a search for lower electronic states, 2 runs (64 to 68 atoms): 24 to 29 s each on 16 vCPUs (AMD EPYC).", "RPBE single point on a slab in our DFT code, with a search for lower electronic states, 2 runs (64 to 68 atoms): 23 to 25 s each on 16 vCPUs (AMD EPYC).", "searches for saddles and their ends with a learned potential, and not DFT (68 atoms): 16 s on one shared H100.", "rev-vdW-DF2 force constants of an adsorbate by finite differences in our DFT code (68 atoms): 174 s on 16 vCPUs (AMD EPYC)."]}